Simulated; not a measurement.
{"formula": "Bi4Te3S3", "space_group": "R3m", "property": "Pockels effect", "method": {"name": "r²SCAN perturbation theory for χ⁽²⁾, the Raman tensors and the Born charges, and r²SCAN+rVV10 finite displacements for the vibrations at Γ, in a clamped cell at 0 K and at low optical frequency", "program": "The DFT code, with our own scripts for combining those by Veithen, Gonze and Ghosez's formula", "known_error": "The error of these figures isn't known, since our tests against measurement counted no such run."}, "notes": ["Where a cation has a lone pair, as Pb, Bi and Sn can, r²SCAN can greatly overstate the polar distortion, as it did in PbTiO₃ and Sn₂P₂S₆.", "The remaining notes are on the crystal's structure and ground state.", "Without spin–orbit coupling, the gap in r²SCAN+rVV10 of a compound of Pb, Bi or Po can be far wider than the real one, as it is in PbTe and Bi₂Te₃.", "With spin–orbit coupling a gap in r²SCAN+rVV10 is usually too narrow, so it needn't be nearer the real one than the gap without."], "caution": "Some of these results are doubtful; see the notes after them.", "structure": {"cell": {"a": 4.197, "c": 59.633}, "sites": [["Bi", "3a", 0, 0, 0], ["Bi", "3a", 0, 0, 0.1013], ["Bi", "3a", 0, 0, 0.4937], ["Bi", "3a", 0, 0, 0.6072], ["Te", "3a", 0, 0, 0.1907], ["Te", "3a", 0, 0, 0.4046], ["Te", "3a", 0, 0, 0.9103], ["S", "3a", 0, 0, 0.3038], ["S", "3a", 0, 0, 0.689], ["S", "3a", 0, 0, 0.7979]], "relaxed_in": "r²SCAN+rVV10", "starting_structure": "a calculated one from the Materials Project"}, "values": {"largest_r_pm_per_V": null, "largest_n3r_pm_per_V": null, "largest_n3r_over_the_permittivity_along_the_field_pm_per_V": null}, "ground_state": {"method": "r²SCAN+rVV10", "program": "dft", "energy_above_hull_meV_per_atom": 14, "magnetic_order": "none"}, "notes_on_the_results": {"notes": ["This run failed a check, so its figures are only in these notes, as calculated, and aren't given as values. In r²SCAN+rVV10 the least direct gap is only 0.54 eV, under our limit of 0.7 eV, below which a response of third order depends strongly on the gap, and may not be converged.", "The electrons' response keeps r²SCAN's own gap, which is about 0.6 eV on its k-mesh, though a mesh can miss the band edges. The cell is clamped, as above its acoustic resonances, so the part that a piezoelectric strain adds is left out.", "r in pm/V, with its electrons' and its ions' parts in brackets, and x along a and z along c: r₅₁ = +7.62 (+6.00, +1.62), r₃₃ = +4.86 (+1.78, +3.08), r₂₂ = −3.83 (−4.96, +1.13), r₁₃ = +3.29 (+3.66, −0.37), and symmetry gives the rest.", "The largest coefficient for any polarisation of the light and direction of the field is 10.5 pm/V, for light polarised at θ = 51° from z and φ = 30° from x, and a field at θ = 68° from z and φ = 30° from x. The clamped permittivity along that field is 80.2.", "Of that coefficient, taken as positive, the electrons give +9.31 pm/V and the ions +1.21. The ions' largest parts come from the vibrations at 84 cm⁻¹ (−3.13 pm/V, with its kinetic energy 37% on Bi, 35% on Te and 28% on S), 133 cm⁻¹ (+3.03 pm/V, with 55% on S, 35% on Te and 10% on Bi) and 36 cm⁻¹ (+0.96 pm/V, with 76% on Bi and 23% on Te).", "The electrons' refractive index n at low frequency is 4.398 for light polarised across c and 3.436 along it. A field E changes the refractive index n by −n³rE/2.", "The product n³r reaches 699 pm/V, for light polarised at θ = 64° from z and φ = 30° from x, and a field at θ = 68° from z and φ = 30° from x. There n is 4.156 and r is 9.74 pm/V, of which the electrons give +9.32 pm/V and the ions +0.42. The ions' largest parts come from the vibrations at 84 cm⁻¹ (−3.45 pm/V, with its kinetic energy 37% on Bi, 35% on Te and 28% on S) and 133 cm⁻¹ (+2.78 pm/V, with 55% on S, 35% on Te and 10% on Bi).", "The ratio of n³r to the clamped permittivity along the field reaches 20.8 pm/V, for light polarised at θ = 71° from z and φ = 29° from x, and a field at θ = 11° from z and φ = 30° from x. There n is 4.255, the clamped permittivity is 18.1, and r is 4.90 pm/V, of which the electrons give +4.90 pm/V and the ions 0.00. The ions' largest parts come from the vibrations at 84 cm⁻¹ (−0.68 pm/V, with its kinetic energy 37% on Bi, 35% on Te and 28% on S) and 133 cm⁻¹ (+0.49 pm/V, with 55% on S, 35% on Te and 10% on Bi).", "Spin–orbit coupling, which this response leaves out, closes the crystal's calculated gap, and if it closes the real one these values don't hold."]}, "run_times": {"this_property": ["r²SCAN DFPT Raman tensors and χ⁽²⁾ with their ground state (10 atoms, 49 k-points, 392-point k-mesh for the density and further k-points of its own for the field's response): 47 min on 16 vCPUs (AMD EPYC).", "r²SCAN+rVV10 finite-difference Γ-point phonons with their ground state (10 atoms, 169 k-points): 2.0 min on 16 vCPUs (AMD EPYC).", "r²SCAN DFPT permittivity and Born charges with their ground state (10 atoms, 169 k-points, 392-point k-mesh for the density and further k-points of its own for the field's response): 48 min on 4 vCPUs (AMD EPYC 7R43).", "Together these used 16 vCPU-hours."]}}